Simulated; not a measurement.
{"formula": "Mg2Ir3Si", "space_group": "R-3m", "property": "plasma frequency and Fermi velocity", "method": {"name": "r²SCAN", "program": "The DFT code and BoltzTraP2 26.3.1", "known_error": "In our tests on 28 metals, its plasma frequencies missed the measured ones by 13% in the median and were mostly too high, most of all in the magnets Fe and FeSn, at 1.7 and 2.6 times the measured."}, "notes": ["BoltzTraP2 interpolated the bands from 231 irreducible k-points. The sums over the Fermi surface are at 300 K, without spin–orbit coupling. The plasma frequency is Drude's, unscreened. All electrons are taken to have one mean free path λ, which isn't calculated. Correlations that make electrons heavier are left out."], "values": {"plasma_frequency_eV": 3.64, "rms_fermi_velocity_1e5_m_per_s": 3.22, "resistivity_times_mean_free_path_1e-16_ohm_m2": 13.7, "lowest_plasma_frequency_eV": 2.95, "highest_plasma_frequency_eV": 4.74, "resistivity_times_mean_free_path_along_best_axis_1e-16_ohm_m2": 9.24, "resistivity_times_mean_free_path_along_worst_axis_1e-16_ohm_m2": 18.0}, "structure": {"cell": {"a": 5.358, "c": 11.208}, "sites": [["Mg", "6c", 0, 0, 0.3751], ["Ir", "9d", 0.5, 0, 0.5], ["Si", "3a", 0, 0, 0]], "relaxed_in": "r²SCAN", "starting_structure": "a calculated one from the Alexandria database"}, "ground_state": {"method": "r²SCAN", "program": "dft", "energy_above_hull_meV_per_atom": 85, "magnetic_order": "none"}, "notes_on_the_results": {"notes": ["The plasma frequency is 2.95 eV in the ab plane and 4.74 along c, with a root mean square of 3.64. On their own k-mesh, these sums have 0.76 states per eV and atom at the Fermi level.", "The resistivity times λ is 18.0 × 10⁻¹⁶ Ω m² in the ab plane and 9.24 along c, with a harmonic mean of 13.7.", "The remaining notes are on the crystal's structure and ground state.", "The crystal lies 85 meV per atom above another structure of this formula, one built by analogy with a form of Mg₂Ir₃Sn, in space group Cmmm."]}, "run_times": {"this_property": ["r²SCAN single point with band energies, 3 runs (6 atoms, 8×8×8 k-mesh): from 12 s (bands at 116 k-points) to 16 s (bands at 320 k-points) on 4 vCPUs (AMD EPYC), summing to 44 s.", "BoltzTraP2, band interpolation and Boltzmann transport, 2 runs (6 atoms, 6 bands): 4 s (116 irreducible k-points) and 4 s (231 irreducible k-points) on 4 vCPUs (AMD EPYC).", "Together these used 3.5 vCPU-minutes."]}}